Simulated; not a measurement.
{"film": "amorphous InGaZnO₄", "defect": "an added O₂ molecule", "series": "O₂ molecules in amorphous InGaZnO₄, from site to site", "method": "Plane-wave PAW DFT in our DFT code, at the one k-point (¼, ¼, ¼) and at the film's own fixed lattice. r²SCAN found the structures, with the middle of a smooth cutoff at 330 eV in the searches and then at 540 eV. HSE06, DD-PBE0 and HISS are single points at those structures, at 510 eV. DD-PBE0 has 1/ε∞ = 0.276 of exact exchange, by the film's calculated ε∞, and HISS is a double range-separated hybrid. An even number of electrons was relaxed without spin, and then tested for a lower magnetic state in r²SCAN, but not in the hybrids. \"HSE06, relaxed\" is no single point, but has each structure converged again in HSE06. At each charge DFT relaxed starting structures about the site. Where a first round of those gave a form of the wanted sort, with an even number of electrons, a learned potential proposed more. The lowest form of that sort was taken, which needn't be the lowest in the cell. Where hops were searched, it then settled, step by step, into any lower minimum that it reaches with its charge kept, either over less than 0.2 eV or, if that minimum is no hop away, by a way no higher than its lowest hop. The film wasn't annealed about it. The two added O stay bonded: as a molecule at 0, a superoxide at −1 and a peroxide at −2. Unlike other even forms, the molecule was relaxed with spin, as a triplet, and has to keep at least 1.4 of its spin of 2 on its own atoms. Two separate added O may lie lower, and so may the charge −4, as two oxide ions. The first starts lay within about 3.5 Å of the chosen O, and were followed wherever they relaxed to. No dispersion correction was added, which would lower a molecule's energy in the film. Its turning and rattling are treated as harmonic vibrations, which is crude in a wide void. A formation energy has the Fermi level at the same method's conduction edge, counts O from ½O₂ at rest, and has Kumagai and Oba's correction for a charge's images. A level (q/q′) is the Fermi level at which those charges' lowest forms tie. Unless they say otherwise, levels are counted from the same method's conduction edge in the perfect cell, with its atoms at rest, so a positive one is in the band. The valence edge is that cell's highest filled level, and a level under it means that the holes would rather be in the band. Two charges' forms may lie at different places, and what is calculated from both then includes the energy of that move. The edges are from a 2×2×2 mesh through Γ. Electrons that spread over more than a quarter of the atoms are the band's, and give no value. Atoms' charges and spins, lengths and harmonic wavenumbers are r²SCAN's, the last with all but the defect's own atoms held. A free energy adds the ideal gases, those atoms' modes and an O₂'s spin states, less the chosen O's three modes for each O of the film that those atoms include or replace, and no other change in the film's vibrations or edges. To see whether the glass itself had relaxed, each of r²SCAN's forms was undone and relaxed, which can miss a gain. A form one hop away wasn't, and may include one. It's the end of a hop that was recorded, and others may end lower. In, Ga and Zn count as bonded to O, F or N within 2.65, 2.35 and 2.5 Å, and to Cl within 0.35 more. Two anions are bonded within 2.1 Å, or 2.3 with Cl. A metal's count of O leaves out an added O₂. Its bond to O is broken or made if it passes that length by 0.15 Å on both sides. Coordinates are in Å from the middle of the defect's anions, or from the O that has most of a lone hole, as are a form's distances to the chosen site and to other forms. The film's change leaves out any atom that is added or taken out, with its bonds.", "film's_making": "The film is modelled by 8 cubic, periodic and stoichiometric cells of 168 atoms, with no surface and no hydrogen of their own. A learned potential cooled each from a melt, at 10 K/ps from 1,900 to 700 K, at no pressure. r²SCAN relaxed the cells to zero pressure, though a cube keeps a shear stress of about 1 GPa, and aged them: it put a vacancy (neutral, and +2) or a proton at each O, or a hydride beside each metal atom, relaxed, undid that and relaxed again, and kept any form that was over 0.04 eV lower with no O–O or metal–metal bond. A wider search can still find lower ones. A sputtered or ALD film isn't made so, and its structure may differ.", "known_errors": "At 30 sites of ten such defects in three compositions, r²SCAN's search was repeated with up to twice the starts and other random shakes. Of their 55 forms, 51 kept their energy within 0.05 eV. The other four differed by 0.3 to 0.5 eV (20 to 35% of r²SCAN's mean gap), two each way, so a search can miss a lower form. In cells four times as large, relaxed again in r²SCAN at the lower cutoff and with no new search, 55 formation energies moved by 0.13 eV, and 39 levels by 0.12 (root mean squares; both about 9% of that gap). Those of charged added O, of two holes and of two trapped electrons moved by up to 0.5. At the same structures, 16 r²SCAN levels differed in VASP by 0.04 eV, and 47 formation energies by 0.08 (root mean squares; 3 and 6% of that gap). From each method's conduction edge, 27 two-electron levels of added O, and of N, F or Cl in an O's place, lay on average 0.60 eV higher in r²SCAN than in the RPA with G₀W₀'s edge, and 0.42 higher in HSE06 (20 and 14% of G₀W₀'s gap). DD-PBE0's and HISS's differed from the RPA's by 2 and 4% of it (root mean squares).", "lab_check": "No energy or level of this defect in an amorphous film was compared with a measurement, so those and their trends with composition are unchecked. We found no sound measured energy of a peroxide of In, Ga or Zn. In crystals, the enthalpies of making Li₂O₂, SrO₂ and BaO₂ from their metals' oxides and O₂ were compared with measured ones, at 298 K and with r²SCAN's harmonic modes. HSE06's were too high by 0.29 eV for each added O (a root mean square; 49% of their size), which misses our bar of 0.2 eV, DD-PBE0's by 49%, HISS's by 41% and r²SCAN's by 27%. HSE06's changes between metals were off by 17% of the measured changes, within our bar of 50%. HSE06's gap of amorphous InGaZnO₄ is 21% under measured ones, and DD-PBE0's and HISS's are 8 to 9% over.", "cell": {"atoms": "In24 Ga24 Zn24 O96", "side_Å": 12.92, "film's_density_g/cm³": 5.84}, "site": "cell 3, site 118, an O that was chosen beside its cell's widest void, though its defect then led to a lower form of the cell", "cell's_gap_eV": {"r²SCAN": 1.31, "HSE06": 2.46, "DD-PBE0": 3.41, "HISS": 3.36, "HSE06, relaxed": 2.54}, "calculated_static_permittivity_in_the_correction": 13.1, "charges": [{"charge": "0", "starting_structures": "28, of which 1 shared their charge with a band, or had another spin on the molecule", "it_is": "a triplet O₂ molecule", "bonds": ["O–O at 1.209 Å"], "its_anions": [{"atom": "O", "its_metals_(and_how_many_O_each_has)": "In at 2.62 Å (5 O)", "Bader_charge_e": -0.08, "spin": 0.9}, {"atom": "O", "its_metals_(and_how_many_O_each_has)": "none", "Bader_charge_e": -0.03, "spin": 0.94}], "from_the_chosen_site_Å": 2.43, "film's_change": {"furthest_move": "O by 0.34 Å"}, "atoms_within_3.5_Å_xyz": "O -0.12 0.59 0.07; O 0.12 -0.59 -0.07; O 1.73 -0.07 -2.10; O -2.68 0.64 0.23; O 2.64 1.11 0.39; O 0.76 -0.53 2.83; O -1.63 -1.86 1.72; In 1.31 2.59 0.98; Ga 0.24 -2.14 2.17; Zn 0.13 -0.10 -3.16; Ga -2.63 -0.33 1.72; O -1.36 -1.24 -2.59; O 0.93 -3.08 0.80; Ga 2.68 1.33 -1.47; In -2.98 -0.26 -1.50; O -0.79 3.09 1.11; O -0.80 1.60 -2.91", "its_own_atoms'_wavenumbers_cm⁻¹": [1550, 225, 198, 134, 112, 85], "formation_energy_eV": {"r²SCAN": 0.39, "HSE06": 0.78, "DD-PBE0": 0.76, "HISS": 0.67, "HSE06, relaxed": 0.77}, "to_add_for_a_free_energy_eV": {"against": "0.2 bar of O₂", "100 °C": 0.62, "250 °C": 0.85}}, {"charge": "−1", "starting_structures": "14", "it_is": "a superoxide ion", "bonds": ["O–O at 1.327 Å"], "its_anions": [{"atom": "O", "its_metals_(and_how_many_O_each_has)": "none", "Bader_charge_e": -0.23, "spin": 0.61}, {"atom": "O", "its_metals_(and_how_many_O_each_has)": "Ga at 2.04 Å (4 O), In at 2.23 Å (5 O)", "Bader_charge_e": -0.53, "spin": 0.31}], "from_the_chosen_site_Å": 1.13, "film's_change": {"furthest_move": "O by 2.44 Å", "move_over_0.5_Å": "1 O", "bonds_made": "1 In–O"}, "atoms_within_3.5_Å_xyz": "O 0.66 0.05 -0.07; O -0.66 -0.05 0.07; Ga -1.35 -1.04 1.72; In -1.85 -1.21 -1.40; O 0.40 2.50 1.13; O -0.71 0.22 2.90; O -2.20 -2.22 0.46; O 0.50 0.95 -2.98; O -0.18 -2.46 2.00; In 2.43 1.85 0.91; O -0.17 -1.97 -2.58; Ga -0.75 2.06 2.45; Zn 1.31 -0.79 -3.03", "its_own_atoms'_wavenumbers_cm⁻¹": [1151, 444, 314, 180, 156, 128], "formation_energy_eV": {"r²SCAN": -0.07, "HSE06": 0.14, "DD-PBE0": -0.29, "HISS": -0.41, "HSE06, relaxed": 0.1}, "of_which_the_images'_correction_in_r²SCAN_eV": 0.1, "to_add_for_a_free_energy_eV": {"against": "0.2 bar of O₂", "100 °C": 0.68}}, {"charge": "−2", "starting_structures": "40", "it_is": "a peroxide ion", "bonds": ["O–O at 1.500 Å"], "its_anions": [{"atom": "O", "its_metals_(and_how_many_O_each_has)": "In at 2.14 Å (4 O)", "Bader_charge_e": -0.64}, {"atom": "O", "its_metals_(and_how_many_O_each_has)": "Ga at 1.93 Å (4 O), In at 2.17 Å (5 O)", "Bader_charge_e": -0.74}], "from_the_chosen_site_Å": 1.0, "film's_change": {"furthest_move": "O by 2.54 Å", "move_over_0.5_Å": "2 O and 2 In", "bonds_broken": "3 In–O", "bonds_made": "3 In–O and 1 Ga–O"}, "atoms_within_3.5_Å_xyz": "O 0.71 -0.20 -0.10; O -0.71 0.20 0.10; Ga -1.15 -0.88 1.64; In -1.62 -1.01 -1.45; In 2.05 0.91 1.15; O 0.56 2.47 1.00; O -2.03 -2.20 0.34; O -0.58 0.42 2.93; O -0.07 -2.32 1.99; Ga -0.77 2.16 2.16; O -0.02 -1.80 -2.73; O 2.40 -0.95 2.28", "its_own_atoms'_wavenumbers_cm⁻¹": [847, 467, 454, 397, 175, 155], "highest_filled_Kohn–Sham_level,_where_it's_over_the_valence_edge_and_lies_at_the_defect,_from_the_conduction_edge_eV": {"HSE06, relaxed": -2.01}, "formation_energy_eV": {"r²SCAN": -0.73, "HSE06": -0.59, "DD-PBE0": -1.4, "HISS": -1.38, "HSE06, relaxed": -0.68}, "of_which_the_images'_correction_in_r²SCAN_eV": 0.41, "to_add_for_a_free_energy_eV": {"against": "0.2 bar of O₂", "100 °C": 0.74}}], "between_the_charges'_forms_in_r²SCAN_Å": {"0 and −1": 1.4, "0 and −2": 1.5, "−1 and −2": 0.3}, "levels_from_the_conduction_edge_eV": {"(0/−2)": {"r²SCAN": -0.56, "HSE06": -0.69, "DD-PBE0": -1.08, "HISS": -1.03, "HSE06, relaxed": -0.73}, "(0/−1)": {"r²SCAN": -0.46, "HSE06": -0.64, "DD-PBE0": -1.05, "HISS": -1.08, "HSE06, relaxed": -0.67}, "(−1/−2)": {"r²SCAN": -0.66, "HSE06": -0.73, "DD-PBE0": -1.1, "HISS": -0.98, "HSE06, relaxed": -0.78}}, "correlation_energy_U,_the_second_electron's_level_less_the_first's_eV": {"r²SCAN": -0.19, "HSE06": -0.09, "DD-PBE0": -0.05, "HISS": 0.1, "HSE06, relaxed": -0.11}, "stablest_of_these_charges_at_the_conduction_edge,_before_any_hop": {"r²SCAN": "−2", "HSE06": "−2", "DD-PBE0": "−2", "HISS": "−2", "HSE06, relaxed": "−2"}, "those_methods_agree_on_it": true, "notes": ["Adding this defect and undoing it lowered the cell by 0.42 eV in r²SCAN, so the search began again from the lower cell, in which the chosen O may have moved, and all values are counted from that.", "At charge −2, the film doesn't go back once the defect is undone, but in r²SCAN stays 0.06 eV over where it began."], "note_on_the_runs": "A run of rough relaxations has up to four, with the time of all and the steps of the longest.", "run_times": ["rough r²SCAN relaxations of a search, in our DFT code, 21 runs (170 atoms): 590 to 4,038 s each on 8 vCPUs (AMD EPYC, Intel Xeon).", "rough r²SCAN relaxations of a search, in our DFT code, 60 runs (168 to 170 atoms): 67 to 1,771 s each on 4 vCPUs (AMD EPYC, Intel Xeon).", "relaxations with a learned potential, and not DFT, 6 runs (170 atoms): 5 to 8 s each on one shared H100.", "r²SCAN relaxation and single point, in our DFT code, 6 runs (168 to 170 atoms): 151 to 656 s each on 8 vCPUs (AMD EPYC, Intel Xeon).", "r²SCAN relaxation and single point, in our DFT code (170 atoms): 2,385 s on 16 vCPUs (Intel Xeon).", "single points in HSE06, DD-PBE0, HISS, with the search for lower states, in our DFT code, 2 runs (170 atoms): 172 to 253 s each on one H100.", "HSE06 relaxation and single point, in our DFT code, 2 runs (170 atoms): 68 to 153 s each on one H100.", "r²SCAN force constants by finite differences, in our DFT code, 4 runs (168 to 170 atoms): 165 to 1,889 s each on 8 vCPUs (AMD EPYC, Intel Xeon).", "single points in HSE06, DD-PBE0, HISS, with the search for lower states, in our DFT code, 2 runs (168 to 170 atoms): 990 to 2,141 s each on 16 vCPUs (Intel Xeon).", "HSE06 relaxation and single point, in our DFT code, 2 runs (168 to 170 atoms): 816 to 1,661 s each on 16 vCPUs (Intel Xeon).", "the molecule O₂ in each method, in our DFT code (2 atoms): 231 s on 8 vCPUs (AMD EPYC).", "single points in r²SCAN, HSE06, DD-PBE0, HISS, with the search for lower states, in our DFT code (168 atoms): 8,323 s on 32 vCPUs (Intel Xeon).", "single points in HSE06, with the search for lower states, in our DFT code (168 atoms): 43 s on one H100."]}